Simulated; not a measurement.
{"formula": "TlCrSeO6", "space_group": "P312", "property": "magnetic ground state among collinear orders", "method": {"name": "r²SCAN", "program": "dft", "known_error": "On oxides and halides that come out as metals without a U in our tests, it told rightly whether a magnet has a net moment or is an antiferromagnet in 25 of 44, and gave moments to 32 of 38 that have no magnetic order. Its competing phases and elements may have used any of our builds. Put on one zero, their energies agreed within 0.13 meV per atom in nine of ten, but about one magnetic run in fifty ended in another state."}, "notes": ["The moments are spins alone, and a site's is that within a sphere whose radius is about 0.4 of its atom's shortest bond.", "The values with spin–orbit coupling rest on a further run, with no atom moved and the spins started along c. All the others leave it out.", "Plain r²SCAN's moments in the antiferromagnetic metals that we tested were about right where the measured ones are large, but 1 to 2 μB too high where those are about 2 μB or less. Plain r²SCAN also gives moments, small or large, to many metals that have no magnetic order.", "Without a U, r²SCAN can turn an insulating oxide or halide with moments into a metal."], "caution": "Some of these results are doubtful; see the notes after them.", "structure": {"cell": {"a": 4.987, "c": 4.723}, "sites": [["Tl", "1a", 0, 0, 0], ["Cr", "1d", "1/3", "2/3", 0.5], ["Se", "1f", "2/3", "1/3", 0.5], ["O", "6l", 0.3809, 0.019, 0.7163]], "relaxed_in": "r²SCAN", "starting_structure": "a calculated one from the Alexandria database"}, "values": {"magnetic_order": "antiferromagnetic", "kind_of_order_is_decided_in_this_method": true, "net_moment_μB_per_formula_unit": 0.0, "site_moments_μB": {"Cr": [2.24, -2.24]}, "with_spin_orbit": {"sizes_of_spin_moments_μB": {"Cr": 2.24}}, "without_it_on_the_same_k_points": {"sizes_of_spin_moments_μB": {"Cr": 2.24}}, "list_of_orders": [{"order": "the ground state's order (spins opposed in all of the Cr–Cr pairs at 4.72 Å and 2/3 at 4.99 Å)", "energy_meV_per_magnetic_atom": -29}, {"order": "spins opposed in none of the Cr–Cr pairs at 4.72 Å and 2/3 at 4.99 Å", "energy_meV_per_magnetic_atom": -28}, {"order": "spins opposed in half of the Cr–Cr pairs at 4.72 Å and 2/3 at 4.99 Å", "energy_meV_per_magnetic_atom": -28}, {"order": "spins opposed in all of the Cr–Cr pairs at 4.72 Å and none at 4.99 Å", "energy_meV_per_magnetic_atom": -4.1}, {"order": "parallel spins", "energy_meV_per_magnetic_atom": 0}]}, "ground_state": {"method": "r²SCAN", "program": "dft", "energy_above_hull_meV_per_atom": 83}, "notes_on_the_results": {"notes": ["By their coarse meshes of k-points, the list's energies can be several meV off.", "Spins are opposed in all of the Cr–Cr pairs at 4.72 Å and in 2/3 at 4.99 Å. The spins form alternating (101) layers, 3.2 Å apart.", "This is the lowest state found from seven collinear starts. The list's distances and energies, per Cr, are from rougher runs with fewer k-points, on the structure relaxed from parallel spins. With the two compared states relaxed and with the full k-points, this state lies 29 meV per Cr below parallel spins. The list leaves out the state without moments, which lies at +1907.", "By our own fit to the orders' energies, the couplings compete. So a non-collinear order, which this search leaves out, is likely to be lower."]}}